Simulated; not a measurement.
{"formula": "Zn8Al", "space_group": "I4/mmm", "property": "orbital make-up of the electronic states", "method": {"name": "r²SCAN, with Löwdin's projections of the states", "program": "our DFT code", "known_error": "In our tests on 61 crystals, our DFT code and VASP agreed within 0.05 eV on a centre and 1 point on a share nine times in ten, but another choice of orbitals often changes a share by 10 to 60% of itself, and typically moves a centre by 0.1 eV, or by 0.3 for an early metal's d and 0.7 for a metal's p."}, "notes": ["Our DFT code projects the states on free atoms' orbitals, made orthogonal by Löwdin's method, and our own script averages over energy, so counts and shares are approximate.", "A shell's centre is the mean energy of the middle 80% of its filled states, over all its element's atoms, and its marks are the means around their 10% and 90% points. Its count includes its share of the bonds, so a formally empty shell has one too.", "In our tests against measurement (in arXiv:1505.05245 and arXiv:2007.11150), r²SCAN put the d states of Zn and Cd 1.6 to 3.2 eV too high.", "Energies are from the Fermi level, and states are counted down to −17 eV. A shell may have gaps between its marks, so its centre is a mean and needn't be a level. Weight in a distant band can pull a mark far out, and the centre too.", "Densities of states are of both spins, and are converged to about 5%, except beside narrow peaks and in dips. Those at the Fermi level are averaged over about 0.1 eV, so beside a steep edge they take in its tail."], "caution": "Some of these results are doubtful; see the notes after them.", "values": {"filled_shells": {"Zn 3d": {"electrons_per_atom": 10.0, "centre_eV": -7.86, "lower_mark_eV": -8.5, "upper_mark_eV": -7.3}, "Al 3p": {"electrons_per_atom": 3.1, "centre_eV": -4.36, "lower_mark_eV": -8.7, "upper_mark_eV": -1.0}}, "states_at_the_fermi_level_per_eV_per_atom": 0.24, "mean_states_per_eV_per_atom_in_ranges_from_the_fermi_level": {"−1.5 to 0 eV": 0.27, "−0.3 to 0 eV": 0.25, "0 to 0.3 eV": 0.22, "0 to 1.5 eV": 0.27}, "shares_at_the_fermi_level_percent": {"Al 3p": 13, "Zn 3d": 2, "the rest": 85}, "states_at_the_fermi_level_per_eV_per_atom_of_its_element": {"Zn 3d": 0.006, "Al 3p": 0.28}}, "structure": {"cell": {"a": 10.246, "c": 2.569}, "sites": [["Zn", "8h", 0.3317, 0.3317, 0], ["Zn", "8i", 0.3338, 0, 0], ["Al", "2a", 0, 0, 0]], "relaxed_in": "r²SCAN", "starting_structure": "a calculated one from the Alexandria database"}, "ground_state": {"method": "r²SCAN", "program": "our DFT code", "energy_above_hull_meV_per_atom": 46, "magnetic_order": "none"}, "notes_on_the_results": {"notes": ["Within 1.5 eV of the Fermi level the density of states, per eV and atom and averaged over about 0.1 eV, is highest (0.33) at +1.25 eV. Within 1.5 eV of the Fermi level it is lowest (0.19) at +0.35 eV.", "The rest of the states lies in shells that aren't named, such as most elements' outer s, or in no orbital, as between the atoms. At the Fermi level it is so large that the named shells are a poor description. Most metals' empty p shells aren't projected on, so their neighbours' counts and shares take in part of that weight.", "The remaining notes are on the crystal's structure and ground state.", "Another structure of this formula, one from Alexandria in space group I4/mmm too but with its atoms arranged differently, lies 13 meV per atom below the crystal."]}, "run_times": {"this_property": ["Our DFT code, r²SCAN single point with density of states (9 atoms, 14×14×14 k-mesh, 26×26×26 k-mesh for the density of states): 75 s on 16 vCPUs (Intel Xeon)."]}}